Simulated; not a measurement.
{"formula": "KRhPu2S4", "space_group": "Cmcm", "property": "band gap", "method": {"name": "HSE06, without phonons or spin–orbit coupling", "program": "dft", "known_error": "In our tests HSE06 left no gap in two magnets that are measured to have one of about 1 eV or more."}, "notes": ["The calculation keeps the crystal's symmetry, so it could miss a gap that needs orbitals or charges to order, or atoms to pair.", "Spin–orbit coupling, which is left out, can open a gap in a partly filled 4d or 5d shell.", "The remaining notes are on the crystal's structure and ground state.", "A partly filled 5f shell has several states in r²SCAN, and a calculation can end in one that is up to 0.1 eV per atom above the lowest, with another gap and another ranking of the magnetic orders. In our tests, r²SCAN's volumes for metals with moments on plutonium ran from 6% too small to 10% too large.", "The ground state's moments on plutonium are the spins alone, without the orbital moments that spin–orbit coupling brings. The real moments on plutonium, and their order, may be quite different, and in many such metals they vanish.", "DFT can miss strong correlation in the 5f bands of plutonium, so the real states at the Fermi level may be quite different.", "r²SCAN can give a metal moments that are too large, or that the real one lacks, and can choose the wrong order."], "caution": "Some of these results are doubtful; see the notes after them.", "structure": {"cell": {"a": 3.886, "b": 14.05, "c": 13.766}, "sites": [["K", "4c", 0, 0.1081, 0.25], ["Rh", "4c", 0, 0.8411, 0.25], ["Pu", "8f", 0, 0.3663, 0.062], ["S", "4a", 0, 0, 0], ["S", "4c", 0, 0.4313, 0.25], ["S", "8f", 0, 0.2652, 0.6111]], "relaxed_in": "r²SCAN", "starting_structure": "a calculated one from the Alexandria database"}, "values": {"band_gap_eV": 0.0}, "ground_state": {"method": "r²SCAN", "program": "dft", "energy_above_hull_meV_per_atom": 78, "band_gap_eV": 0.0, "band_gap_with_spin_orbit_eV": 0.0, "magnetic_order": "antiferromagnetic"}, "notes_on_the_results": {"notes": ["HSE06's state is the lower of two that were found with the d or f orbitals filled differently, by 3 meV per atom."]}, "run_times": {"this_property": ["HSE06 single point with band energies, 3 runs (32 atoms, 12 k-points, bands at 9 k-points, spin-polarised): 26 to 61 min each on 32 vCPUs (Intel Xeon), summing to 2.1 h.", "PBEsol+U single point, 7 runs (32 atoms, 4 k-points, spin-polarised): 41 s to 1.8 min each on 4 vCPUs (Intel Xeon), summing to 8.7 min.", "PBEsol+U search for the lowest filling of the orbitals (32 atoms, 4 k-points, spin-polarised, light settings): 8.4 min on 4 vCPUs (Intel Xeon).", "HSE06 single point with band energies, with its SCF unconverged, 2 runs (32 atoms, 12 k-points, bands at 9 k-points, spin-polarised): 13 to 14 min each on 32 vCPUs (Intel Xeon).", "Together these used 81 vCPU-hours."]}}